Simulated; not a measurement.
{"formula": "Fe", "space_group": "Fm-3m", "property": "phonon-limited electrical resistivity", "method": {"name": "An attempt at harmonic phonons and their coupling to the electrons by linear response in r²SCAN, without spin–orbit coupling, and then at the Boltzmann equation, whose result our own script scales to the converged plasma energy", "program": "dft", "known_error": "In our tests it gave 0.8 to 1.4 times the measured resistivities of 15 elements, and over twice that of Cd."}, "notes": ["Spin fluctuations are left out, and if they are strong here they would add to the resistivity.", "The remaining notes are on the crystal's structure and ground state.", "A real form can lie above another if it is made at high pressure or temperature. DFT can also misrank two forms, as r²SCAN puts rutile above anatase, and hcp Co above bcc.", "r²SCAN can give a metal moments that are too large, or that the real one lacks, and can choose the wrong order."], "caution": "Some of these results are doubtful; see the notes after them.", "structure": {"cell": {"a": 3.649}, "sites": [["Fe", "4a", 0, 0, 0]], "relaxed_in": "r²SCAN", "starting_structure": "a measured one from the Crystallography Open Database"}, "values": {"resistivity_300K_microohm_cm": null}, "ground_state": {"method": "r²SCAN", "program": "dft", "energy_above_hull_meV_per_atom": 102, "magnetic_order": "ferromagnetic"}, "notes_on_the_results": {"notes": ["No value is given. The ground state has moments, which a run in PBEsol didn't keep, and this calculation is of the crystal without them.", "The run's numbers follow all the same. They may be far off.", "The DFT code relaxed the crystal again in r²SCAN, where its volume is 18.3% smaller. Linear response gave its harmonic phonons and their coupling to the electrons, on a mesh that stands for a supercell 14 Å wide. The electrons' smearing of 0.4 eV, with which the phonons were calculated, can hide a weak charge-density wave. For the sums over the Fermi surface, the phonons and their coupling were interpolated onto a much denser mesh.", "By the Boltzmann equation, phonons give a perfect crystal 13.0 μΩ cm at 300 K.", "Carriers, in r²SCAN: a plasma energy of 8.51 eV, 1.57 states per eV per atom at the Fermi level, and a root mean square speed of 0.42 × 10⁶ m/s.", "Scattering: λ = 0.75, and λ_tr = 0.90 with each collision counted by how much it turns the current. Half of λ_tr comes from phonons under 26.5 meV. The lifetime, by Drude's formula, is 5.18 fs.", "In μΩ cm, the resistivity is 1207 λ_tr over the square of the plasma energy in eV, times 0.91 for how fully 300 K excites the phonons, and times 0.95 for the rest: the current favours the states that scatter least, and the bands change within kT of the Fermi level. With only the temperature and the phonons' excitation changed, as in Ziman's formula, it rises by 0.393% per K at 300 K, and falls to 1.1 μΩ cm at 77 K, where that formula errs high. Half of the resistivity at 77 K comes from phonons under 25.4 meV.", "The mean free path, weighted by the current, is 2.67 nm. That is so short that a real crystal's resistivity would begin to saturate, below this value. A square wire 8 nm wide along an edge of the cubic cell would have 17.2 μΩ cm, if its walls scatter every electron diffusely. Wires in other directions may differ: in our two tests on cubic metals, they gave up to 7% more in NiAl, and about twice as much in ReO₃.", "By Drude's formula, the resistivity is scaled from the plasma energy on the Fermi surface's mesh to the converged one. The mean free path isn't scaled, and its change with the mesh isn't given. With an eighth of the points on the mesh for the Fermi surface, the resistivity comes out within 1%, and the wire's differs by under 1%. The full mesh's density of states is within 3% of the converged one. The phonons' own mesh wasn't refined.", "The remaining notes are on the crystal's structure and ground state.", "Another structure of this formula, a measured one (COD 9006587) in space group Im-3m, lies 102 meV per atom below the crystal."]}, "run_times": {"this_property": ["r²SCAN single point (1 atom, 9×9×9 k-mesh): 4 s on 4 vCPUs (AMD EPYC).", "r²SCAN relaxation, 3 runs (1 atom): from 7 s (19×19×19 k-mesh, 6 steps) to 7 s (27×27×27 k-mesh, 2 steps) on 4 vCPUs (AMD EPYC), summing to 21 s.", "r²SCAN DFPT electron–phonon coupling with its ground state, Boltzmann resistivity and Eliashberg equations (1 atom, 18×18×18 k-mesh, 6×6×6 q-mesh, 48×48×48 fine k- and q-mesh): 19 min on 16 vCPUs (AMD EPYC).", "Together these used 5.1 vCPU-hours."]}}